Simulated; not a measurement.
{"formula": "Rb2TiF6", "space_group": "P6_3mc", "property": "Seebeck coefficient against doping and temperature", "of": {"carriers": "holes"}, "method": {"name": "Boltzmann equation at a constant relaxation time, on HSE06's bands with spin–orbit coupling", "program": "The DFT code and BoltzTraP2 26.3.1", "known_error": "In our only tests with gaps over 1 eV in r²SCAN, on three oxides and TiCoSb, whose gaps reach 2.2 eV, it fell short of all 14 measured coefficients, typically by a third. Our tests had bands that were fitted to HSE06's levels at fewer k-points. Our checks add no k-points between the lines that a note describes, so a value can occasionally be off by several times what they show, above all where many bands cross near an edge, as in a supercell."}, "notes": ["Each mass is that of one parabolic band with as many holes and the same conductivity or Seebeck coefficient.", "The values without an axis are for grains of all orientations side by side.", "While one sign of carrier conducts, the coefficient depends on how the relaxation time changes with energy, and not on its length. The second set of values has scattering in proportion to the density of states, which in doped crystals missed measurements by more, nearly always falling short, and sometimes had the wrong sign.", "Doping only moves the Fermi level in the static crystal's bands, which is crude at 10²¹ per cm³. Phonon drag and polarons are left out, and whether the crystal can be so doped or so heated isn't calculated.", "The remaining notes are on the crystal's structure and ground state.", "The gap of a halide in r²SCAN is typically 25 to 35% too narrow, by our tests."], "caution": "Some of these results are doubtful; see the notes after them.", "values": {"net_doping_per_cm3": [1e+18, 1e+19, 1e+20, 1e+21], "seebeck_coefficient_microvolt_per_K": {"300 K": [860, 662, 464, 267], "600 K": [916, 718, 519, 321], "900 K": [940, 741, 543, 344]}, "seebeck_coefficient_with_scattering_by_density_of_states_microvolt_per_K": {"300 K": [825, 627, 429, 238], "600 K": [927, 728, 530, 334], "900 K": [968, 770, 571, 373]}, "seebeck_coefficient_by_axis_microvolt_per_K": {"a": {"300 K": [866, 668, 470, 274], "600 K": [921, 722, 524, 325], "900 K": [941, 742, 544, 345]}, "c": {"300 K": [null, null, null, null], "600 K": [null, null, null, null], "900 K": [null, null, null, null]}}, "conductivity_over_relaxation_time_1e18_per_ohm_m_s": {"300 K": [0.00092, 0.0092, 0.091, 0.87], "600 K": [0.00062, 0.0062, 0.061, 0.6], "900 K": [0.00049, 0.0049, 0.049, 0.49]}, "conductivity_over_relaxation_time_by_axis_1e18_per_ohm_m_s": {"a": {"300 K": [0.00093, 0.0093, 0.092, 0.88], "600 K": [0.00065, 0.0065, 0.065, 0.64], "900 K": [0.00053, 0.0053, 0.053, 0.52]}, "c": {"300 K": [null, null, null, null], "600 K": [null, null, null, null], "900 K": [null, null, null, null]}}, "fermi_level_below_the_valence_band_top_eV": {"300 K": [-0.21, -0.15, -0.09, -0.03], "600 K": [-0.46, -0.35, -0.23, -0.1], "900 K": [-0.73, -0.55, -0.37, -0.19]}, "conductivity_mass_in_electron_masses": {"300 K": [31, 31, 31, 32], "600 K": [46, 46, 46, 47], "900 K": [57, 57, 57, 58]}, "seebeck_mass_in_electron_masses": {"300 K": [17, 17, 17, 17], "600 K": [13, 13, 13, 13], "900 K": [11, 11, 11, 10]}, "highest_power_factor_over_relaxation_time_1e10_W_per_m_K2_s": {"300 K": 6.2, "600 K": 6.2, "900 K": 5.7}, "doping_at_that_power_factor_per_cm3": {"300 K": 1e+21, "600 K": 1e+21, "900 K": 1e+21}, "seebeck_coefficient_at_that_power_factor_microvolt_per_K": {"300 K": 267, "600 K": 321, "900 K": 344}, "gap_of_these_bands_eV": 7.25}, "structure": {"cell": {"a": 5.999, "c": 9.617}, "sites": [["Rb", "2a", 0, 0, 0], ["Rb", "2b", "1/3", "2/3", 0.2256], ["Ti", "2b", "1/3", "2/3", 0.8399], ["F", "6c", 0.1818, 0.8182, 0.7347], ["F", "6c", 0.4787, 0.5213, 0.9556]], "relaxed_in": "r²SCAN", "starting_structure": "a calculated one from the Materials Cloud three-dimensional crystals database, as copied in the data set Massive Atomic Diversity"}, "ground_state": {"method": "r²SCAN", "program": "dft", "energy_above_hull_meV_per_atom": 8, "magnetic_order": "none"}, "notes_on_the_results": {"notes": ["The holes are so heavy that they may hop rather than move in bands, which the calculation assumes.", "HSE06's levels were calculated at every k-point. A rough fit to them, from r²SCAN's bands, served only to choose the first of those k-points.", "The bands have a gap of 7.25 eV, against a gap of 5.58 eV in r²SCAN with spin–orbit coupling.", "Within 0.3 eV of their top, the valence bands have maxima at Γ (one valley, shared by 2 bands), at Γ (one valley, 0.04 eV lower), at A (one valley, 0.06 eV lower), at A (one valley, shared by 2 bands, 0.09 eV lower) and further off at other points. Valleys with a barrier of under 15 meV between them count as one. Where two bands cross, the interpolation can make the crossing look like a valley.", "The sums count the calculated bands' states within 1.2 eV of the band edges, with BoltzTraP2's limit on the Fermi function's argument (fd._FD_XMAX) set to 60. For the second set, our script finds the mean squared velocity at each energy in bins of 0.005 meV, on up to eight randomly shifted k-meshes.", "BoltzTraP2 interpolated the bands from 72 k-points that symmetry leaves distinct, and misses further points near the edges by about 1 meV. The crystal's lattice planes lie up to 9.6 Å apart, so each k-point near a band edge was put on a line of 16 across the zone, at right angles to those planes. As a check, the sums were repeated with lines of half as many, and with a Fourier series that is smoother from one line to the next, each time with other random shifts. That changes the given tables of Seebeck coefficients and conductivities by 3% or less, with a coefficient's size taken as at least 86 μV/K and at most 500. Any that it changes by over 5%, or doesn't give, is null, as is an axis's coefficient wherever its conductivity is. So is any mass or power factor that rests on one, or itself changes by over 10%, or whose best doping isn't settled.", "The highest power factor is sought among the dopings of 10¹⁷ to 10²¹ per cm³ that give the coefficient the carriers' own sign, and leave the Fermi level within 0.5 eV of the gap. At 300, 600 and 900 K it is still rising at one of those limits.", "The remaining notes are on the crystal's structure and ground state.", "The crystal lies 8 meV per atom above another structure of this formula, one built by analogy with a form of Rb₂HfF₆, in space group P-3m1."]}, "run_times": {"this_property": ["r²SCAN+SOC single point with band energies, 3 runs (18 atoms, 48 k-points): from 10 s (bands at 6 k-points) to 21 s (bands at 36 k-points) on 16 vCPUs (AMD EPYC), summing to 45 s.", "Gaussian-process model of a hybrid's correction to the bands, 3 runs: 1 to 2 s each on 4 vCPUs (AMD EPYC), summing to 5 s.", "HSE06+SOC single point with band energies, 3 runs (18 atoms, 18 k-points, light settings): from 85 s to 2.4 min (both of those: bands at 9 k-points) on 32 vCPUs (AMD EPYC), summing to 5.3 min.", "HSE06+SOC single point with band energies, 2 runs (18 atoms, 18 k-points, light settings): 8.8 min (bands at 48 k-points) and 12 min (bands at 56 k-points) on 32 vCPUs (Intel Xeon).", "BoltzTraP2, band interpolation and Boltzmann transport, 3 runs (18 atoms, 48 bands): from 95 s (40 irreducible k-points) to 1.7 min (72 irreducible k-points) on 4 vCPUs (AMD EPYC), summing to 4.9 min.", "BoltzTraP2, band interpolation and search for valleys (18 atoms, 48 bands, 24 irreducible k-points): 7 s on 4 vCPUs (AMD EPYC).", "Together these used 14 vCPU-hours."]}}